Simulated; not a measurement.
{"property": "core-level binding energies and their shifts (XPS)", "surface": "hydroxylated MgO(111), with 13.1 bridging OH per nm²", "species": "What this step leaves on the surface.", "step": "Co-reactant's ligand exchange, on hydroxylated MgO(111), with 13.1 bridging OH per nm²: first MgCp₂ binds at O–H and loses Cp as CpH; and in this step H₂O replaces the grafted group's Cp with OH, releasing CpH", "equation": "O–Mg(C₅H₅)* + H₂O → O–Mg(OH)* + CpH", "notation": "A star marks what is bound to the surface. The atoms before a grafted atom count the surface's hydrogens that its ligands have taken, and it may be bonded to more. Cp is cyclopentadienyl.", "molecules": ["MgCp₂, bis(cyclopentadienyl)magnesium", "H₂O, water", "CpH, cyclopentadiene"], "structure_from": "r²SCAN+rVV10 in our DFT code relaxed it, after a search with a learned potential. In that functional the step's energy is +0.37 eV, where a negative one is downhill. That doesn't show that the step occurs, and the product may have lower forms.", "series": ["Core levels after a step on several surfaces: first MgCp₂ binds at X–H and loses Cp as CpH; and in this step H₂O replaces the grafted group's Cp with OH, releasing CpH, changing the surface", "Core levels after a step on hydroxylated MgO(111), with 13.1 bridging OH per nm²: first MgL₂ binds at O–H and loses L as HL; and in this step H₂O replaces the grafted group's L with OH, releasing HL, changing the ligand L"], "slab": "The slab was cut from the bulk crystal, with 3 layers of Mg, of which the lowest is held. Both its outer planes are of OH. Here its cell has 49 O, 37 Mg and 24 H in all, on 0.91 nm², which makes 1.09 of the added species per nm².", "definition": "A binding energy is the energy that takes one electron out of that atom's core shell, with the other electrons relaxed and the nuclei held, as in the main line of an X-ray photoelectron spectrum (XPS). It counts from the clean face's vacuum level, with the substrate's own lines held where they are on the clean face, as spectra are aligned in practice. A measured spectrum counts from the sample's Fermi level, and so lies several eV lower, so it's the distances between the lines here, the substrate's included, that compare with one. A shift is this line less the other, so that a positive one is a higher binding energy. Its initial-state part is the change in the depth of the shell's Kohn–Sham level without a hole, and its final-state part is the rest, which is negative where the hole is better screened. Satellites, multiplets and vibrations are left out.", "method": "Plane-wave PAW DFT in VASP 6.6.1, in r²SCAN, HSE06 and PBEsol, all on that one structure, with a cutoff of 450 eV, real-space projectors, Gaussian smearing of 0.05 eV, the Γ point, and the Coulomb kernel cut off across the vacuum. The PAW files are O, Mg_GW and H. Each energy is the difference of two self-consistent total energies, with and without the hole (ΔSCF). The hole is spherical and has no spin, and the rest of the core is frozen. The runs have no spin. The electron leaves the slab. Our own classical correction turns the thin slab, with a hole in every cell, into a thick solid with one hole. It treats the hole as a charge in a layered dielectric (after Komsa and Pasquarello, Phys. Rev. Lett. 110, 095505, 2013), whose permittivity is the slab's own answer to a field in r²SCAN. With a hole the bands' fillings are held, with few or no empty bands, so VASP's warnings of too few bands and of their order are expected. The energy is minimised until a step gains under 3 meV, or for at most 16 steps (twice, if those still gain over 30), in PBEsol from the ground state's orbitals, and then in each other functional from the last one's. That aims at the state which grows out of the ground state, though where the hole pulls an empty level down, electrons can drift into it. Charges are Bader's, from critic2, and count the hole's own. They're only a rough guide to a shift, since a hole makes its atom's basin swell, and the border between two atoms of one element moves easily. So a species' gain of Bader electrons overstates what the hole draws from the slab, most of all where its atom is bonded to the surface. A bond here is a distance within about 0.4 Å of the sum of two covalent radii.", "scale": "The calculation gives only differences, so each functional is made to match one measured line of each element, which no shift depends on: Mg 2p3/2 at 49.5 eV from the Fermi level in magnesium (as given by the X-Ray Data Booklet), with HSE06 made to match r²SCAN on MgCp2 gas instead; O 1s at 539.9 eV in H2O gas (as given by Ozaki et al., 2016). ", "known_errors": "Our lab check was on OH, water and small molecules on oxides, half of them on TiO₂. r²SCAN missed 14 measured shifts between two lines of one element in one sample by 0.30 eV on average, or 11% of their mean size (HSE06 by 0.31 eV and PBEsol by 0.29 eV), and by 1.1 at most, and had the right sign in 14 of the 14 of 0.2 eV or more. It missed 4 distances between lines of unlike elements by 0.34 eV on average, or 0.16% (HSE06 by 0.26 eV and PBEsol by 0.53 eV), and by 0.5 at most. That met our own marks. It had no case like this one, with such a species on this sort of substrate, so these values' errors may be larger. The scale of Mg is set in a metallic crystal, and carries over to other materials less well. On such scales r²SCAN's binding energies of gases were off from measurements by -0.1 to +0.1 eV for Sn, -1.2 to -0.3 eV for Ti, -1.1 to -0.3 eV for Cr, +0.3 to +0.4 eV for Fe and +0.2 to +0.9 eV for Co (at most 0.3%), and no other element was tested. A distance between such a line and another element's has that error too, and shifts between like compounds should be surer. On the molecules by which we chose the PAW files, r²SCAN's shifts differed on average from those of all-electron PySCF, whose whole core relaxes, by 0.29 eV for Mg (12%; 4 molecules; 0.07 eV in the final-state part alone) and 0.03 eV for O (2%; 8 molecules; 0.05 eV in the final-state part alone). In tests on a few insulators and semiconductors, a line moved by 0.03 eV on average and 0.16 at most with the holes twice as far apart, at the same coverage (21 holes, in PBEsol); by 0.03 eV on average and 0.10 at most with a thicker slab (9 holes, in PBEsol); by 0.01 eV on average and 0.08 at most with a finer k-mesh (15 holes, in PBEsol); by 0.03 eV on average and 0.13 at most with a cutoff of 600 eV and exact projectors (9 holes, in r²SCAN). Between our thin slabs of one compound, the distance of the substrate's own lines from each other varies by up to about 0.4 eV (0.7 in SrTiO₃). No shift of a surface species from a free molecule was checked against measurements, and such a one also has the error of the face's vacuum level. The lines are for this coverage, and include the field of the species in the other cells. In three PBEsol tests outside metals, a quarter of the coverage moved a line by 0.14 to 0.37 eV, or 14 to 27% of the species' change to the vacuum level. A line also depends on its structure: bonds 0.02 Å shorter moved one molecule's Hf 4f by 0.22 eV.", "substrate": {"about": "Its own lines are of a hole on one atom near the clean slab's middle, which is only 3 Å under its outermost atoms, moved by their initial-state shifts to the mean of that element's atoms there.", "binding_energy_eV": {"Mg 2p3/2": {"r²SCAN": 51.51, "HSE06": 51.55, "PBEsol": 51.35}, "O 1s": {"r²SCAN": 532.23, "HSE06": 532.09, "PBEsol": 532.36}}, "electronic_permittivity_in_the_slab's_middle_in_r²SCAN": 2.9, "change_of_the_vacuum_level_from_the_clean_face's_in_r²SCAN_eV": 1.28}, "lines": [{"line": "Mg 2p3/2", "atom": "Mg1", "which_is": "Mg in HMgO, bonded to O, and to 3 O of the surface", "atoms_like_it_with_itself": 1, "bond_lengths_ang": {"O": [1.84], "surface O": [1.88, 2.05, 2.06]}, "height_over_the_clean_face's_outermost_heavy_atom_ang": 1.2, "binding_energy_eV": {"r²SCAN": 52.38, "HSE06": 52.47, "PBEsol": 52.24}, "shifts": [{"from": "the substrate's own line", "eV": {"r²SCAN": 0.86, "HSE06": 0.92, "PBEsol": 0.89}, "initial-state_part_in_r²SCAN_eV": 0.39, "final-state_part_in_r²SCAN_eV": 0.47}, {"from": "free MgCp2's Mg bonded to 10 C", "eV": {"r²SCAN": -4.29, "HSE06": -4.19, "PBEsol": -4.26}, "initial-state_part_in_r²SCAN_eV": -3.98, "final-state_part_in_r²SCAN_eV": -0.31}], "in_r²SCAN": {"bader_charge_without_and_with_the_hole_e": [1.65, 2.26], "species'_gain_of_bader_electrons_with_the_hole": 0.27, "correction_for_the_hole's_images_already_included_eV": 3.26}}, {"line": "O 1s", "atom": "O2", "which_is": "O in HMgO, bonded to H and Mg", "atoms_like_it_with_itself": 1, "bond_lengths_ang": {"H": [0.95], "Mg": [1.84]}, "height_over_the_clean_face's_outermost_heavy_atom_ang": 2.8, "binding_energy_eV": {"r²SCAN": 533.61, "HSE06": 533.53, "PBEsol": 533.64}, "shifts": [{"from": "the substrate's own line", "eV": {"r²SCAN": 1.38, "HSE06": 1.44, "PBEsol": 1.28}, "initial-state_part_in_r²SCAN_eV": 0.37, "final-state_part_in_r²SCAN_eV": 1.01}, {"from": "free H2O's O bonded to 2 H", "eV": {"r²SCAN": -6.29, "HSE06": -6.37, "PBEsol": -6.26}, "initial-state_part_in_r²SCAN_eV": -4.0, "final-state_part_in_r²SCAN_eV": -2.29}], "in_r²SCAN": {"bader_charge_without_and_with_the_hole_e": [-1.47, null], "species'_gain_of_bader_electrons_with_the_hole": 0.1, "correction_for_the_hole's_images_already_included_eV": 3.61}}, {"line": "O 1s", "atom": "O3", "which_is": "surface O bonded to H and 3 Mg, and to Mg of the species", "atoms_like_it_with_itself": 2, "bond_lengths_ang": {"H": [0.96], "Mg": [2.08, 2.12, 2.12], "species Mg": [2.06]}, "height_over_the_clean_face's_outermost_heavy_atom_ang": 0.1, "binding_energy_eV": {"r²SCAN": 534.78, "HSE06": 534.66, "PBEsol": 534.74}, "shifts": [{"from": "the substrate's own line", "eV": {"r²SCAN": 2.55, "HSE06": 2.57, "PBEsol": 2.37}, "initial-state_part_in_r²SCAN_eV": 1.68, "final-state_part_in_r²SCAN_eV": 0.87}], "in_r²SCAN": {"bader_charge_without_and_with_the_hole_e": [-1.49, -0.89], "range_of_the_like_atoms'_initial-state_shifts_from_this_one_eV": [0.0, 0.11], "correction_for_the_hole's_images_already_included_eV": 3.11}}, {"line": "O 1s", "atom": "O4", "which_is": "surface O bonded to 3 Mg, and to Mg of the species", "atoms_like_it_with_itself": 1, "bond_lengths_ang": {"Mg": [1.99, 2.0, 2.0], "species Mg": [1.88]}, "height_over_the_clean_face's_outermost_heavy_atom_ang": 0.0, "binding_energy_eV": {"r²SCAN": 531.5, "HSE06": 531.39, "PBEsol": 531.67}, "shifts": [{"from": "the substrate's own line", "eV": {"r²SCAN": -0.73, "HSE06": -0.7, "PBEsol": -0.7}, "initial-state_part_in_r²SCAN_eV": -0.87, "final-state_part_in_r²SCAN_eV": 0.14}], "in_r²SCAN": {"bader_charge_without_and_with_the_hole_e": [-1.62, -0.89], "correction_for_the_hole's_images_already_included_eV": 3.08}}], "agreement_of_the_functionals": {"shifts_whose_sign_they_agree_on": 6, "shifts_whose_sign_they_disagree_on": 0, "their_mean_span": "0.11 eV, or 4% of the shifts' mean size"}, "clean_face's_top_atoms'_binding_energies_in_r²SCAN_eV": ["O bonded to H and 3 Mg, 0.0 Å deep: 534.41", "Mg bonded to 6 O, 1.1 Å deep: 51.65", "O bonded to 6 Mg, 2.3 Å deep: 532.23"], "structure": {"about": "In Å, with z along the outward normal. The atoms with lines are numbered, and the rest of the species and the slab's nearest atoms follow.", "cell_ang": [[10.276, 0.0, 0.0], [-5.138, 8.899, 0.0], [0.0, 0.0, 22.0]], "atoms": ["Mg1 0.00 0.00 0.00", "O2 -0.23 -0.90 1.60", "O3 0.73 -1.57 -1.11", "O4 0.73 1.28 -1.17", "H -0.22 -0.75 2.54", "H 0.77 -2.14 -0.33", "Mg -0.91 1.40 -2.30", "Mg 1.66 -0.08 -2.29", "Mg 1.59 2.77 -2.18", "O -1.74 -0.16 -1.07", "Mg -0.95 -1.64 -2.33", "Mg 1.64 -3.07 -2.31", "H -2.30 -0.55 -0.40", "O -0.09 -0.15 -3.48", "O -0.08 2.85 -3.51", "O -1.78 -3.07 -1.20", "O -0.08 -3.09 -3.49", "O 2.50 1.36 -3.51", "O 0.78 -4.52 -1.21", "O 2.49 -1.60 -3.49", "O -1.81 2.85 -1.22", "O 3.37 -0.13 -1.22", "H -1.72 -3.04 -0.25", "O 3.34 -3.07 -1.22", "H -1.71 2.80 -0.27", "H 3.26 -0.07 -0.27", "O 0.76 4.33 -1.20", "O 3.35 2.83 -1.20", "H 0.76 4.21 -0.25"]}, "run_times": ["the ground state of a slab in VASP, in PBEsol and then r²SCAN and then HSE06, with its answer to a field (110 atoms): 544 s on 16 vCPUs (AMD EPYC).", "a core hole of a slab in VASP, in PBEsol and then r²SCAN and then HSE06, 4 runs (110 atoms): 241 to 291 s each on 16 vCPUs (AMD EPYC, Intel Xeon)."]}